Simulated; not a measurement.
{"formula": "Li2Pd3O4", "space_group": "Immm", "property": "spin–orbit splittings at the band edges", "method": {"name": "r²SCAN with spin–orbit coupling", "program": "dft", "known_error": "In our tests on 11 semiconductors with no atom heavier than tellurium, r²SCAN's split-off energies were typically 5% under the measured ones (in Carrier and Wei, arXiv:cond-mat/0403409), while its gaps are usually too narrow, and its spin splittings have had only one test against measurement (Sakano et al., arXiv:1205.3005)."}, "notes": ["The bands, and so the gap, were made self-consistent with spin–orbit coupling, with no atom moved.", "The crystal has an inversion, which with time reversal keeps every level twofold, so no band's spins are split.", "Coordinates of k are in the reciprocal axes of the conventional cell."], "caution": "The crystal's structure or ground state is in some doubt; see the notes after the results.", "values": {"r²SCAN_gap_without_the_coupling_eV": 0.58, "r²SCAN_gap_with_the_coupling_eV": 0.58, "valence_top_at": "zone-boundary point k = (0.5, 0, 0.5)", "conduction_bottom_at": "near k = (0.35, 0, 0.02)", "valence_spin_splitting_meV": 0, "valence_spin_splitting_coefficient_α_eV_Å": 0, "conduction_spin_splitting_meV": 0, "conduction_spin_splitting_coefficient_α_eV_Å": 0}, "structure": {"cell": {"a": 2.949, "b": 5.404, "c": 12.522}, "sites": [["Li", "4i", 0, 0, 0.1879], ["Pd", "2b", 0, 0.5, 0.5], ["Pd", "4j", 0.5, 0, 0.3833], ["O", "8l", 0, 0.2573, 0.3747]], "relaxed_in": "r²SCAN", "starting_structure": "a calculated one from the Open Quantum Materials Database"}, "ground_state": {"method": "r²SCAN", "program": "dft", "energy_above_hull_meV_per_atom": 63, "magnetic_order": "none"}, "notes_on_the_results": {"notes": ["Without the coupling, neither edge is a threefold level that lies clear of the other bands, so no split-off energy is given.", "The remaining notes are on the crystal's structure and ground state.", "In our tests on compounds of Rh, Ir, Pd, Pt or Au with oxygen or a halogen, so narrow a gap in r²SCAN was typically 45 to 65% narrower than HSE06's, which may itself be too wide."]}, "run_times": {"this_property": ["r²SCAN+SOC single point with band energies (9 atoms, 135 k-points, with a search for the band edges over many further k-points): 6 s on 16 vCPUs (AMD EPYC)."]}}